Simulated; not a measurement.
{"series": "Ions by the loss of S from IrSₙ, in the gas", "what_changes": "the number of S ligands, n", "about": "These values are gathered from the members' own records, and the series may have further members that aren't given here. A pair of members is compared in the methods that have both. The methods disagree on it if two put it in opposite orders, each by more than any stated margin, and it's otherwise too close to tell if one is within that margin. Signs are counted likewise. A percentage is null where the mean size is within the margin. Agreement between methods doesn't show that they're right.", "quantities": [{"quantity": "the threshold at 0 K of dissociative attachment, with the electron on what is lost, in eV", "methods_and_checks": ["A threshold is the least energy that an electron has to bring for the parts at rest, with no barrier or resonance calculated, and a negative one means that the step gives out energy. Single points in PySCF, in a triple-zeta basis with diffuse functions (quadruple zeta for CCSD(T)), on ωB97X-D3(BJ) structures, with a shared spin–orbit shift and, unless the value is vertical, zero-point energy. A member may never have been made. Each ion has the lowest form that any start reached. Other isomers weren't searched for, and may lie lower. Thresholds of attachment aren't checked against measurements."], "members": [{"member": "e⁻ + IrS → Ir + S⁻", "note": "The spin–orbit shift, which is only rough for a transition metal's ions, is 0.27 eV for this value.", "ωB97M-V": 1.93, "PBE0-D3(BJ)": 2.14, "r²SCAN-D4": 2.49, "B2GP-PLYP-D3(BJ)": 2.33, "CCSD(T)": 2.19}, {"member": "e⁻ + IrS2 → IrS + S⁻", "note": "In ωB97M-V, IrS2 is a mixture of spins (⟨S²⟩ is 1.13, against 0.75 for a pure doublet), and no energy is corrected for that.", "ωB97M-V": 1.71, "PBE0-D3(BJ)": 2.02, "r²SCAN-D4": 2.3, "B2GP-PLYP-D3(BJ)": 2.15, "CCSD(T)": 2.06}, {"member": "e⁻ + IrS3 → IrS2 + S⁻", "note": "In ωB97M-V, IrS3 is a mixture of spins (⟨S²⟩ is 0.99, against 0.75 for a pure doublet), and no energy is corrected for that. In ωB97M-V, IrS2 is a mixture of spins (⟨S²⟩ is 1.13, against 0.75 for a pure doublet), and no energy is corrected for that.", "ωB97M-V": 1.5, "PBE0-D3(BJ)": 1.85, "r²SCAN-D4": 2.08, "B2GP-PLYP-D3(BJ)": 1.87, "CCSD(T)": 1.77}], "agreement": {"margin": 0.05, "all methods": {"on_each_member's_sign": {"agree": 3, "disagree": 0}, "on_each_pair's_order": {"agree": 3, "disagree": 0}}, "PBE0-D3(BJ) against ωB97M-V": {"on_each_member's_sign": {"agree": 3, "disagree": 0}, "on_each_pair's_order": {"agree": 3, "disagree": 0}, "mean_difference": 0.29, "mean_absolute_difference_as_percent_of_the_mean_size": 16.9, "mean_absolute_difference_in_changes_between_members_as_percent_of_their_mean_size": 32.6}, "r²SCAN-D4 against ωB97M-V": {"on_each_member's_sign": {"agree": 3, "disagree": 0}, "on_each_pair's_order": {"agree": 3, "disagree": 0}, "mean_difference": 0.577, "mean_absolute_difference_as_percent_of_the_mean_size": 33.7, "mean_absolute_difference_in_changes_between_members_as_percent_of_their_mean_size": 7.0}, "B2GP-PLYP-D3(BJ) against ωB97M-V": {"on_each_member's_sign": {"agree": 3, "disagree": 0}, "on_each_pair's_order": {"agree": 3, "disagree": 0}, "mean_difference": 0.403, "mean_absolute_difference_as_percent_of_the_mean_size": 23.5, "mean_absolute_difference_in_changes_between_members_as_percent_of_their_mean_size": 16.3}, "CCSD(T) against ωB97M-V": {"on_each_member's_sign": {"agree": 3, "disagree": 0}, "on_each_pair's_order": {"agree": 3, "disagree": 0}, "mean_difference": 0.293, "mean_absolute_difference_as_percent_of_the_mean_size": 17.1, "mean_absolute_difference_in_changes_between_members_as_percent_of_their_mean_size": 20.9}}}, {"quantity": "the threshold at 0 K of dissociative ionisation, in eV", "methods_and_checks": ["A threshold is the least energy that an electron has to bring for the parts at rest, with no barrier or resonance calculated, and a negative one means that the step gives out energy. Single points in PySCF, in a triple-zeta basis with diffuse functions (quadruple zeta for CCSD(T)), on ωB97X-D3(BJ) structures, with a shared spin–orbit shift and, unless the value is vertical, zero-point energy. A member may never have been made. Each ion has the lowest form that any start reached. Other isomers weren't searched for, and may lie lower. The check that follows covers only the members that are marked as within it. On 16 measured thresholds of dissociative ionisation (of halomethanes, three hydrides and three carbonyls), ωB97M-V is off by a mean of 0.25 eV (2.1%), which passes the limit of 3% that was set beforehand, as do its trends."], "members": [{"member": "e⁻ + IrS → Ir⁺ + S + 2 e⁻", "note": "The methods disagree on the spin of Ir⁺: the triplet is lower in ωB97M-V, by up to 0.13 eV. The relaxed Ir⁺ is taken as the quintet in every method. CCSD(T) is unsure, since its triples move it by 0.70 eV for this value. Its own record has more doubts.", "ωB97M-V": 12.92, "PBE0-D3(BJ)": 13.07, "r²SCAN-D4": 13.46, "B2GP-PLYP-D3(BJ)": 13.15, "CCSD(T)": 12.89}, {"member": "e⁻ + IrS2 → IrS⁺ + S + 2 e⁻", "note": "CCSD(T) is unsure, since its triples move it by 0.81 eV for this value. In ωB97M-V, IrS2 is a mixture of spins (⟨S²⟩ is 1.13, against 0.75 for a pure doublet), and no energy is corrected for that.", "ωB97M-V": 12.6, "PBE0-D3(BJ)": 12.83, "r²SCAN-D4": 13.28, "B2GP-PLYP-D3(BJ)": 13.05, "CCSD(T)": 12.92}, {"member": "e⁻ + IrS3 → IrS2⁺ (rearranged) + S + 2 e⁻", "note": "IrS2⁺ has 1 new S–S contact at a bonding distance (1.92 Å). So this value isn't comparable with an intact ion's. The methods disagree on the spin of IrS2⁺: the triplet is lower in PBE0-D3(BJ) and B2GP-PLYP-D3(BJ), by up to 0.15 eV. The relaxed IrS2⁺ is taken as the singlet in every method. ωB97M-V is 0.61 eV from CCSD(T) for this value, so the main value is unsure. Its own record has more doubts.", "ωB97M-V": 12.14, "PBE0-D3(BJ)": 12.77, "r²SCAN-D4": 13.42, "B2GP-PLYP-D3(BJ)": 13.12, "CCSD(T)": 12.75}], "agreement": {"margin": 0.05, "all methods": {"on_each_member's_sign": {"agree": 3, "disagree": 0}, "on_each_pair's_order": {"agree": 0, "disagree": 1, "too_close_to_tell": 2}}, "PBE0-D3(BJ) against ωB97M-V": {"on_each_member's_sign": {"agree": 3, "disagree": 0}, "on_each_pair's_order": {"agree": 3, "disagree": 0}, "mean_difference": 0.337, "mean_absolute_difference_as_percent_of_the_mean_size": 2.7, "mean_absolute_difference_in_changes_between_members_as_percent_of_their_mean_size": 61.5}, "r²SCAN-D4 against ωB97M-V": {"on_each_member's_sign": {"agree": 3, "disagree": 0}, "on_each_pair's_order": {"agree": 1, "disagree": 1, "too_close_to_tell": 1}, "mean_difference": 0.833, "mean_absolute_difference_as_percent_of_the_mean_size": 6.6, "mean_absolute_difference_in_changes_between_members_as_percent_of_their_mean_size": 94.9}, "B2GP-PLYP-D3(BJ) against ωB97M-V": {"on_each_member's_sign": {"agree": 3, "disagree": 0}, "on_each_pair's_order": {"agree": 1, "disagree": 1, "too_close_to_tell": 1}, "mean_difference": 0.553, "mean_absolute_difference_as_percent_of_the_mean_size": 4.4, "mean_absolute_difference_in_changes_between_members_as_percent_of_their_mean_size": 96.2}, "CCSD(T) against ωB97M-V": {"on_each_member's_sign": {"agree": 3, "disagree": 0}, "on_each_pair's_order": {"agree": 2, "disagree": 0, "too_close_to_tell": 1}, "mean_difference": 0.3, "mean_absolute_difference_as_percent_of_the_mean_size": 2.5, "mean_absolute_difference_in_changes_between_members_as_percent_of_their_mean_size": 82.1}}}, {"quantity": "the threshold at 0 K of dissociative attachment, with the electron on what remains, in eV", "methods_and_checks": ["A threshold is the least energy that an electron has to bring for the parts at rest, with no barrier or resonance calculated, and a negative one means that the step gives out energy. Single points in PySCF, in a triple-zeta basis with diffuse functions (quadruple zeta for CCSD(T)), on ωB97X-D3(BJ) structures, with a shared spin–orbit shift and, unless the value is vertical, zero-point energy. A member may never have been made. Each ion has the lowest form that any start reached. Other isomers weren't searched for, and may lie lower. Thresholds of attachment aren't checked against measurements."], "members": [{"member": "e⁻ + IrS → Ir⁻ + S", "ωB97M-V": 2.66, "PBE0-D3(BJ)": 2.8, "r²SCAN-D4": 3.03, "B2GP-PLYP-D3(BJ)": 2.84, "CCSD(T)": 2.56}, {"member": "e⁻ + IrS2 → IrS⁻ + S", "note": "In ωB97M-V, IrS2 is a mixture of spins (⟨S²⟩ is 1.13, against 0.75 for a pure doublet), and no energy is corrected for that.", "ωB97M-V": 1.94, "PBE0-D3(BJ)": 2.16, "r²SCAN-D4": 2.44, "B2GP-PLYP-D3(BJ)": 2.33, "CCSD(T)": 2.01}, {"member": "e⁻ + IrS3 → IrS2⁻ + S", "note": "In ωB97M-V, IrS3 is a mixture of spins (⟨S²⟩ is 0.99, against 0.75 for a pure doublet), and no energy is corrected for that.", "ωB97M-V": 0.48, "PBE0-D3(BJ)": 0.93, "r²SCAN-D4": 1.33, "B2GP-PLYP-D3(BJ)": 0.64, "CCSD(T)": 0.53}], "agreement": {"margin": 0.05, "all methods": {"on_each_member's_sign": {"agree": 3, "disagree": 0}, "on_each_pair's_order": {"agree": 3, "disagree": 0}}, "PBE0-D3(BJ) against ωB97M-V": {"on_each_member's_sign": {"agree": 3, "disagree": 0}, "on_each_pair's_order": {"agree": 3, "disagree": 0}, "mean_difference": 0.27, "mean_absolute_difference_as_percent_of_the_mean_size": 15.9, "mean_absolute_difference_in_changes_between_members_as_percent_of_their_mean_size": 14.2}, "r²SCAN-D4 against ωB97M-V": {"on_each_member's_sign": {"agree": 3, "disagree": 0}, "on_each_pair's_order": {"agree": 3, "disagree": 0}, "mean_difference": 0.573, "mean_absolute_difference_as_percent_of_the_mean_size": 33.9, "mean_absolute_difference_in_changes_between_members_as_percent_of_their_mean_size": 22.0}, "B2GP-PLYP-D3(BJ) against ωB97M-V": {"on_each_member's_sign": {"agree": 3, "disagree": 0}, "on_each_pair's_order": {"agree": 3, "disagree": 0}, "mean_difference": 0.243, "mean_absolute_difference_as_percent_of_the_mean_size": 14.4, "mean_absolute_difference_in_changes_between_members_as_percent_of_their_mean_size": 10.6}, "CCSD(T) against ωB97M-V": {"on_each_member's_sign": {"agree": 3, "disagree": 0}, "on_each_pair's_order": {"agree": 3, "disagree": 0}, "mean_difference": 0.00667, "mean_absolute_difference_as_percent_of_the_mean_size": 4.3, "mean_absolute_difference_in_changes_between_members_as_percent_of_their_mean_size": 7.8}}}]}